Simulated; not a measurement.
{"material": "La4As3", "space_group": "I-43d (220)", "method": "Plane-wave PAW DFT in our DFT code, on a perfect, fully ordered crystal, which may really be disordered, or stable only at another pressure or temperature. The main method, r²SCAN, relaxed it at 0 K within its space group, and searched its primitive cell for a lower electronic or magnetic state. Its Fermi surface is in r²SCAN, PBEsol, LAK (the meta-GGA of Lebeda, Aschebrock and Kümmel), HSE06 and r²SCAN with spin–orbit coupling, all from that structure and any moments, with no further search. Spin–orbit coupling is left out unless it's named. The interpolated bands were cut into sheets at a row of energies, for a thermal mean at 295 K, and Chambers's formula was summed over the electrons' semiclassical orbits on them, without magnetic breakdown. Except in any section on phonons, the scattering isn't calculated. Every state is assumed to have either the same mean free path λ or the same relaxation time, whose size then cancels from the weak-field Hall coefficient. In r²SCAN with spin–orbit coupling the sheets are the program's coarser ones, since the run with the usual ones failed. The Hall tensors for assumed scattering in r²SCAN with spin–orbit coupling, at 295 K, and any bands' parts of them, come instead from further runs, in which our own code summed the weak-field limit of Chambers's formula over the sheets' triangles, with no orbits. Those sheets were cut at the usual accuracy.", "definitions": "The Hall tensor R is that of E = (R B) × J, and is negative for electrons. Its mean is a third of its trace. The Hall density is 1/|eR|, from that mean, and counts the carriers only for a single round pocket. ρλ is the resistivity times an equal path, and its mean is that of the mean conductivity. The Hall mobility is the size of the mean R over the mean resistivity, so in an anisotropic metal it mixes directions. It's left out where the anisotropy is extreme, or puts it above the mobility for every choice of axes. The ballistic conductance is per area of the named plane. x lies along a, y in the plane of a and b, and z at right angles to both.", "tests": "Our tests, as shares of a Hall tensor's largest component (or of 0.5e-10 m³/C, if that is more), for assumed scattering: in the main method, finer meshes and sheets moved about 4,000 metals' tensors at 0 K by a median 0.3%, about one in 100 by over 10%, and the worst by 56%. Our own sum over the triangles stands in for the orbits where the usual sheets failed, where ρλ differs over tenfold between directions, or where the tensors at 0 and 295 K lie very far apart. In PBEsol, VASP with BoltzTraP2 repeated 131 cells of up to 8 atoms within a median 2.5% for equal paths and 5% for equal times, though a tenth were over about 20% off, and the worst 73%. The finer settings moved the mean transverse magnetoresistance at 100 T nm by a median 0.3% of itself and up to 20%, where it's over 0.001%. HSE06's k-mesh is twice as coarse as the others', and neither it nor the phonons' meshes were tested.", "lab_check": "Our Hall coefficients missed their lab check, which was fixed beforehand for equal paths. In 15 nonmagnetic compounds at room temperature, two of them silicides and none an aluminide, the main method's differed from the measured ones by a median 59%, with one sign wrong, and 5 of 14 elements' signs were wrong too. For equal times the compounds' differed by 57%, with no sign wrong. With the phonons' own scattering they differed by 39%, with no sign wrong, in the 14 that gave a value. Most of the measurements are of films or were read off figures, and three doubtful ones were left out. Other studies of three of our worst misses, which we looked for only afterwards, differ from those used by up to tenfold and lie nearer to ours, so these figures may overstate our errors up to twofold.", "series": ["Crystals in I-43d with 8 La and 6 X in the primitive cell: Hall coefficients"], "doubts": ["Dispersion may matter to its structure, and was left out, so any weakly bound layers or chains may lie too far apart.", "Some of these results are doubtful; see the notes after them."], "with_the_phonons'_scattering": "Its phonons weren't calculated, so its stability is unchecked too.", "Hall_coefficient_at_295_K_for_assumed_scattering_1e-10_m3_C": {"r²SCAN": {"equal_mean_free_paths": -1.2, "equal_relaxation_times": 2.72}, "PBEsol": {"equal_mean_free_paths": -0.985, "equal_relaxation_times": 2.11}, "LAK": {"equal_mean_free_paths": -1.22, "equal_relaxation_times": 2.8}, "HSE06": {"equal_mean_free_paths": -1.64, "equal_relaxation_times": 1.96}, "r²SCAN with spin–orbit coupling": {"equal_mean_free_paths": -1.13, "equal_relaxation_times": 2.78}}, "its_mean_for_equal_paths": {"sign": "All 5 methods with a value have it negative, though they share that assumption.", "range_across_methods_1e-10_m3_C": 0.655, "as_percent_of_their_mean_size": 53.0, "equal_times_give_the_opposite_sign_in": ["r²SCAN", "PBEsol", "LAK", "HSE06", "r²SCAN with spin–orbit coupling"]}, "by_band_in_r²SCAN_for_equal_paths": {"about": "The bands near the Fermi level, upwards in energy, but for those with next to no part. Two that a screw axis sticks together on a face of the zone count as one.", "bands": [{"percent_of_the_conductivity": 6.9, "part_of_the_mean_Hall_coefficient_1e-10_m3_C": 2.03}, {"percent_of_the_conductivity": 11.8, "part_of_the_mean_Hall_coefficient_1e-10_m3_C": 2.38}, {"percent_of_the_conductivity": 33.9, "part_of_the_mean_Hall_coefficient_1e-10_m3_C": 1.65}, {"percent_of_the_conductivity": 34.0, "part_of_the_mean_Hall_coefficient_1e-10_m3_C": -2.84}, {"percent_of_the_conductivity": 11.2, "part_of_the_mean_Hall_coefficient_1e-10_m3_C": -3.75}, {"percent_of_the_conductivity": 2.1, "part_of_the_mean_Hall_coefficient_1e-10_m3_C": -0.679}]}, "magnetoresistance": {"about": "The rise of the resistivity in a field, in % and to no finer than 0.001, for equal paths. It depends only on the field times the path. A mean is over fields and currents along x, y and z. These values have no lab check.", "transverse_mean": {"r²SCAN": {"100 T nm": 2.5, "1000 T nm": 69.0}, "PBEsol": {"100 T nm": 2.6, "1000 T nm": 70.0}, "LAK": {"100 T nm": 2.5, "1000 T nm": 68.0}, "HSE06": {"100 T nm": 2.5, "1000 T nm": 65.0}, "r²SCAN with spin–orbit coupling": {"100 T nm": 2.3, "1000 T nm": 68.0}}, "longitudinal_mean": {"r²SCAN": {"100 T nm": 1.5, "1000 T nm": 15.0}, "PBEsol": {"100 T nm": 1.4, "1000 T nm": 14.0}, "LAK": {"100 T nm": 1.5, "1000 T nm": 15.0}, "HSE06": {"100 T nm": 1.5, "1000 T nm": 14.0}, "r²SCAN with spin–orbit coupling": {"100 T nm": 1.2, "1000 T nm": 14.0}}}, "Fermi_surface": {"r²SCAN": {"rho_lambda_1e-16_ohm_m2": 22.9, "mean_speed_1e5_m_s": 2.25, "ballistic_conductance_1e15_S_m2": {"(001)": 0.331, "(110)": 0.323, "(111)": 0.325}}, "PBEsol": {"rho_lambda_1e-16_ohm_m2": 23.2, "mean_speed_1e5_m_s": 2.17, "ballistic_conductance_1e15_S_m2": {"(001)": 0.326, "(110)": 0.319, "(111)": 0.321}}, "LAK": {"rho_lambda_1e-16_ohm_m2": 22.9, "mean_speed_1e5_m_s": 2.32, "ballistic_conductance_1e15_S_m2": {"(001)": 0.331, "(110)": 0.323, "(111)": 0.325}}, "HSE06": {"rho_lambda_1e-16_ohm_m2": 22.9, "mean_speed_1e5_m_s": 2.74, "ballistic_conductance_1e15_S_m2": {"(001)": 0.331, "(110)": 0.323, "(111)": 0.325}}, "r²SCAN with spin–orbit coupling": {"rho_lambda_1e-16_ohm_m2": 23.1, "mean_speed_1e5_m_s": 2.22, "ballistic_conductance_1e15_S_m2": {"(001)": 0.328, "(110)": 0.319, "(111)": 0.321}}}, "at_0_K": {"Hall_coefficient_1e-10_m3_C": {"r²SCAN": {"equal_mean_free_paths": -2.81, "equal_relaxation_times": 1.5}}, "largest_change_of_a_component_with_finer_meshes_and_sheets_in_r²SCAN": {"equal_mean_free_paths": {"1e-10_m3_C": 0.004, "percent_of_the_largest_component": 0.2}, "equal_relaxation_times": {"1e-10_m3_C": 0.006, "percent_of_the_largest_component": 0.4}}}, "copper_calculated_likewise": {"Hall_coefficient_at_295_K_1e-10_m3_C": {"with_the_phonons'_scattering": {"r²SCAN": -0.399, "PBEsol": -0.389, "RPBE": -0.477}, "equal_mean_free_paths": {"r²SCAN": -0.357, "PBEsol": -0.358, "LAK": -0.35, "HSE06": -0.375}, "equal_relaxation_times": {"r²SCAN": -0.452, "PBEsol": -0.453, "LAK": -0.444, "HSE06": -0.472}}, "transverse_magnetoresistance_at_100_T_nm_percent": {"r²SCAN": 0.027, "PBEsol": 0.027, "LAK": 0.027, "HSE06": 0.028}}, "structure_in_r²SCAN": {"conventional_cell": {"lengths_A": [9.2276, 9.2276, 9.2276], "angles_deg": [90.0, 90.0, 90.0]}, "primitive_vectors_A": [[-4.6138, 4.6138, 4.6138], [4.6138, -4.6138, 4.6138], [4.6138, 4.6138, -4.6138]], "fractional_sites": [["La", 0.1343, 0.1343, 0.1343], ["La", 0.5, 0.0, 0.3657], ["La", 0.0, 0.3657, 0.5], ["La", 0.3657, 0.5, 0.0], ["La", 0.6343, 0.6343, 0.6343], ["La", 0.5, 0.0, 0.8657], ["La", 0.8657, 0.5, 0.0], ["La", 0.0, 0.8657, 0.5], ["As", 0.25, 0.625, 0.375], ["As", 0.75, 0.875, 0.125], ["As", 0.375, 0.25, 0.625], ["As", 0.125, 0.75, 0.875], ["As", 0.625, 0.375, 0.25], ["As", 0.875, 0.125, 0.75]]}, "notes_on_the_results": {"doubts": ["In HSE06 the program warned of a possible lower state, with a gap or unpaired spins, though true metals can get that warning too. None was searched for.", "The mean Hall coefficient's sign depends on the scattering: r²SCAN's for equal paths is the opposite of that for equal times, and so may be wrong.", "In r²SCAN its bands' parts of the mean Hall coefficient for equal paths nearly cancel, so unequal scattering could change even its sign."]}, "run_times": ["r²SCAN relaxation of the crystal, with a search for lower electronic states, in our DFT code (14 atoms): 145 s on 32 vCPUs (AMD EPYC).", "r²SCAN Fermi sheets at 295 K, with their orbits in a magnetic field, in our DFT code (14 atoms): 297 s on 16 vCPUs (AMD EPYC).", "r²SCAN Fermi sheets at 0 K, with their orbits in a magnetic field, in our DFT code, 2 runs (14 atoms): 39 to 121 s each on 16 vCPUs (Intel Xeon).", "PBEsol Fermi sheets at 295 K, with their orbits in a magnetic field, in our DFT code (14 atoms): 193 s on 16 vCPUs (Intel Xeon).", "LAK Fermi sheets at 295 K, with their orbits in a magnetic field, in our DFT code (14 atoms): 520 s on 16 vCPUs (Intel Xeon).", "HSE06 Fermi sheets at 295 K, with their orbits in a magnetic field, in our DFT code (14 atoms): 258 s on 16 vCPUs (AMD EPYC).", "r²SCAN with spin–orbit coupling Fermi sheets at 295 K, with their orbits in a magnetic field, in our DFT code, in which at least one calculation stopped for want of memory: 306 s on 16 vCPUs (AMD EPYC).", "r²SCAN with spin–orbit coupling Fermi sheets at 295 K, with their orbits in a magnetic field, in our DFT code (14 atoms): 272 s on 16 vCPUs (Intel Xeon).", "r²SCAN with spin–orbit coupling Fermi sheets at 295 K, for the sum over their triangles, in our DFT code (14 atoms): 1,331 s on 16 vCPUs (AMD EPYC 9755)."]}